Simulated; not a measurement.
{"formula": "CsCl", "space_group": "Pm-3m", "property": "the optical frequencies, with the atoms that move in each", "method": {"name": "lattice dynamics at Γ, starting from the crystal as relaxed in LAK", "program": "VASP 6.6.1", "run_in": "LAK", "as_run": ["VASP calculated the vibrations at Γ from displacements in LAK, for the relaxed crystal."], "in_general": "The harmonic frequencies at the zone centre of the primitive cell are calculated in the ground state's own method and magnetic order, for a metal or an insulator. They leave out the longitudinal shift, anharmonicity and the rest of the zone, so they can't show that a crystal is stable. Against 15 or more crystals' measurements, r²SCAN's and HSE06's highest frequency was typically 2 or 3% off, more if soft. Our DFT code gives the force constants, or VASP the forces on displaced atoms, from which our own scripts take them. The scripts impose the crystal's symmetry and the acoustic sum rule, and find the modes."}, "notes": ["VASP calculated the vibrations at Γ from displacements in LAK, for the relaxed crystal."], "values": {"lowest_optical_vibration_at_Γ_in_cm⁻¹": 104, "highest_vibration_at_Γ_without_the_longitudinal_shift_in_cm⁻¹": 104}, "structure": {"cell": {"a": 4.133}, "sites": [["Cs", "1a", 0, 0, 0], ["Cl", "1b", 0.5, 0.5, 0.5]], "relaxed_in": "LAK", "starting_structure": "a measured one from the Crystallography Open Database"}, "notes_on_the_results": {"notes": ["Optical vibrations at Γ in cm⁻¹: 104 (×3). Its kinetic energy is 79% Cl and 21% Cs. In a polar crystal these are the transverse frequencies.", "Each element's frequency in cm⁻¹, if one of its atoms moved in every primitive cell, all in step, with the other atoms held, as a root mean square over sites and directions: Cs 48 and Cl 92. The root mean square of all the frequencies at Γ, with the three acoustic ones as zero, is 74 cm⁻¹."]}, "run_times": {"this_calculation": ["VASP, LAK forces in one displaced cell for Γ phonons, 2 runs (2 atoms, 128 k-points): 21 to 29 s each on 16 vCPUs."]}}